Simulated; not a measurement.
{"formula": "Pd8Se", "space_group": "P-62m", "property": "optical response and colour of a metal", "method": {"name": "r²SCAN", "program": "dft", "known_error": "In our tests on 21 metals, its reflectance near 633 nm missed the measured one by 4 percentage points in the median, but by 19 to 28 in copper, TiN and AuAl₂, and in an earlier test by 38 in VN."}, "notes": ["The spectrum is that of independent particles, without local fields or spin–orbit coupling. The free electrons' damping isn't calculated, but taken as 0.1 eV. The transitions between bands are smeared by 0.1 eV, and their lifetimes, which would smooth peaks and dips, are left out.", "A reflectance is a flat surface's at normal incidence, and the colour is that of its mirror reflection in daylight. They and ε are means over polarisations. The film is free-standing and has that mean ε, and the sunlight is AM1.5G. The sphere is far smaller than the wavelength, and a value for a range is a mean over photon energy.", "These are the figures of the magnetic order that is given, and can change much with that order. The plasma energy and colour can be far off if the moments are false.", "The lowest plasmon is taken as the first energy at which ε₁ rises through zero with an ε₂ under 2, or under 5 if that zero is sharp."], "caution": "The crystal's structure or ground state is in some doubt; see the notes after the results.", "values": {"unscreened_plasma_energy_of_free_electrons_eV": 2.91, "least_unscreened_plasma_energy_over_polarisations_eV": 2.21, "polarisation_of_plasmon_and_onset": "along c", "lowest_plasmon_eV": null, "interband_onset_eV": null, "reflectance_percent": {"450 nm": 64, "550 nm": 64, "633 nm": 66, "650 nm": 68}, "permittivity_at_633_nm": {"ε1": -11, "ε2": 20}, "interband_ε2": {"0.5 eV": 156, "0.75 eV": 92, "1 eV": 60, "1.25 eV": 56, "1.5 eV": 34, "2 eV": 20, "3 eV": 10, "5 eV": 5.6}, "plasmonic_quality_−ε1/ε2_at_633_nm": 0.57, "colour_CIELAB": {"L*": 84, "a*": 1, "b*": 1, "C*": 2}, "sunlight_absorbed_by_an_opaque_piece_percent": 30, "daylight_through_a_10_nm_film_percent": 22, "width_of_hyperbolic_range_eV": 0.0, "absorption_of_a_small_sphere_in_water_um2_per_um3": {"400 to 700 nm": 16, "700 to 1350 nm": 2.9}, "mean_interband_ε2_from_800_to_2500_nm": 74}, "structure": {"cell": {"a": 7.498, "c": 2.839}, "sites": [["Pd", "2c", "1/3", "2/3", 0], ["Pd", "3f", 0.2895, 0, 0], ["Pd", "3g", 0.6314, 0, 0.5], ["Se", "1b", 0, 0, 0.5]], "relaxed_in": "r²SCAN", "starting_structure": "a calculated one from the Open Quantum Materials Database"}, "ground_state": {"method": "r²SCAN", "program": "dft", "energy_above_hull_meV_per_atom": 122, "magnetic_order": "ferromagnetic"}, "notes_on_the_results": {"notes": ["The free electrons' plasma energy is 2.91 eV (2.2 across c and 4.0 along c). The plasmon is given for light polarised along c, where the crystal conducts best. That polarisation's ε₁ first rises through zero at 7.02 eV, but with an ε₂ of 2.5 that is too damped to count as a plasmon. With such a loss a zero counts only if its width is under a fifth of its energy, and this one's width is 2.21 eV. That polarisation has no plasmon up to 24 eV.", "For light polarised along c, the ε₂ of the transitions between bands is already over 1 at 0.3 eV, the lowest energy that is looked at, so no onset is given.", "At 633 nm, depending on the polarisation, it reflects 64% across c and 71% along c, a contrast of 6 points by the unrounded values.", "The absorption of a small sphere of it in water has no strong, clear peak between 0.5 and 5 eV, but rises to 91 μm² per μm³ by 5 eV. The sphere's plasmon needs ε₁ near −3.5 and a small ε₂.", "From 0.3 eV, the lowest energy that is looked at, to 0.45 eV, ε₁ is negative for one polarisation and positive for another, and that is the widest of several such stretches. But to count as hyperbolic it has to be larger in size than ε₂ in both, and no such range is 0.05 eV wide. Within that stretch it comes nearest at 0.30 eV, where ε is 51 + 241i across c and −51 + 219i along c.", "The remaining notes are on the crystal's structure and ground state.", "DFT often gives a metal weak moments that the real one lacks, so this one's may not be real."]}, "run_times": {"this_property": ["r²SCAN single point with independent-particle optics (9 atoms, 833 k-points, 167 bands, k·p interpolation between the k-points, spin-polarised): 4.6 min on 4 vCPUs (AMD EPYC)."]}}